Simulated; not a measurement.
{"formula": "BaMnBiF", "space_group": "P4/nmm", "property": "a calculation that gave no result", "of": {"calculation": "spin-polarised G₀W₀", "settings": {"start": "r²SCAN"}}, "method": {"name": "spin-polarised G₀W₀, for the crystal as relaxed in r²SCAN+rVV10", "program": "VASP 6.6.1"}, "notes": ["The remaining notes are on the crystal's structure and ground state.", "Without spin–orbit coupling, the gap in r²SCAN+rVV10 of a compound of Pb, Bi or Po can be far wider than the real one, as it is in PbTe and Bi₂Te₃.", "With spin–orbit coupling a gap in r²SCAN+rVV10 is usually too narrow, so it needn't be nearer the real one than the gap without.", "r²SCAN+rVV10 can choose the wrong magnetic order, or give one to a crystal that really has none."], "structure": {"origin_choice": 2, "cell": {"a": 4.526, "c": 9.79}, "sites": [["Ba", "2c", 0.25, 0.25, 0.358], ["Mn", "2a", 0.75, 0.25, 0], ["Bi", "2c", 0.25, 0.25, 0.8259], ["F", "2b", 0.75, 0.25, 0.5]], "relaxed_in": "r²SCAN+rVV10", "starting_structure": "a calculated one from the Open Quantum Materials Database"}, "ground_state": {"method": "r²SCAN+rVV10", "program": "our DFT code", "energy_above_hull_meV_per_atom": 0, "magnetic_order": "antiferromagnetic"}, "notes_on_the_results": {"notes": ["In so large a cell the basis's effect is found with parallel spins, and with those r²SCAN+U left no gap."]}, "run_times": {"this_calculation": ["VASP, ground state for G₀W₀, unfinished, 2 runs (8 atoms, 2 k-points): 59 s to 2.0 min each on 16 vCPUs (AMD EPYC)."]}}